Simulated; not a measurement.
{"formula": "NH4CaBr3", "space_group": "P2_1", "property": "orbital make-up of the electronic states", "method": {"name": "r²SCAN+rVV10, with Löwdin's projections of the states", "program": "our DFT code", "known_error": "In our tests on 61 crystals, our DFT code and VASP agreed within 0.05 eV on a centre and 1 point on a share nine times in ten, but another choice of orbitals often changes a share by 10 to 60% of itself, and typically moves a centre by 0.1 eV, or by 0.3 for an early metal's d and 0.7 for a metal's p."}, "notes": ["Our DFT code projects the states on free atoms' orbitals, made orthogonal by Löwdin's method, and our own script averages over energy, so counts and shares are approximate.", "A shell's centre is the mean energy of the middle 80% of its filled states, over all its element's atoms, and its marks are the means around their 10% and 90% points. Its count includes its share of the bonds, so a formally empty shell has one too.", "What a shell has below the lowest energy that is counted, as in the 2s bands of N, O and F, is left out, so its count can be short.", "Energies are from the valence-band top, and states are counted down to −12 eV. A shell may have gaps between its marks, so its centre is a mean and needn't be a level. Weight in a distant band can pull a mark far out, and the centre too.", "The shares of the highest filled and the lowest empty state are means over any states that are degenerate with them. Those within 0.3 eV can differ, since a flatter band nearby can outweigh that state.", "The rest of the states lies in shells that aren't named, such as most elements' outer s, or in no orbital, as between the atoms. At the lowest empty state it is so large that the named shells are a poor description. Most metals' empty p shells aren't projected on, so their neighbours' counts and shares take in part of that weight.", "The empty d shell of Ca is projected on for the shares, and not for the counts.", "The d shell of Ca is wide enough to take in part of the neighbours' states, so its weight in the filled states can be too high.", "These states are calculated without spin–orbit coupling, which would split Br 4p.", "The remaining notes are on the crystal's structure and ground state.", "The gap in r²SCAN+rVV10 is typically 20 to 30% too narrow, by our tests."], "values": {"filled_shells": {"N 2p": {"electrons_per_atom": 4.2, "centre_eV": -7.83, "lower_mark_eV": -8.0, "upper_mark_eV": -7.4}, "H 1s": {"electrons_per_atom": 0.5, "centre_eV": -7.83, "lower_mark_eV": -8.0, "upper_mark_eV": -6.6}, "Br 4p": {"electrons_per_atom": 5.7, "centre_eV": -1.05, "lower_mark_eV": -1.9, "upper_mark_eV": -0.3}}, "shares_within_0.3_eV_of_the_valence_band_top_percent": {"Br 4p": 98, "Ca 3d": 1, "the rest": 1}, "shares_within_0.3_eV_of_the_conduction_band_bottom_percent": {"Ca 3d": 58, "H 1s": 5, "Br 4p": 2, "the rest": 34}, "shares_of_the_highest_filled_state_percent": {"Br 4p": 99, "N 2p": 1}, "shares_of_the_lowest_empty_state_percent": {"H 1s": 19, "Ca 3d": 5, "the rest": 76}}, "structure": {"cell": {"a": 4.244, "b": 10.803, "c": 7.364, "beta": 106.41}, "sites": [["Ca", "2a", 0.0059, 0, 0.4958], ["N", "2a", 0.2457, 0.7571, 0.0035], ["H", "2a", 0.0367, 0.7851, 0.903], ["H", "2a", 0.1833, 0.7175, 0.1156], ["H", "2a", 0.374, 0.6951, 0.9456], ["H", "2a", 0.386, 0.8337, 0.0527], ["Br", "2a", 0.0731, 0.2489, 0.6291], ["Br", "2a", 0.3635, 0.4488, 0.2365], ["Br", "2a", 0.373, 0.0521, 0.224]], "relaxed_in": "r²SCAN+rVV10", "starting_structure": "a calculated one from the Alexandria database"}, "ground_state": {"method": "r²SCAN+rVV10", "program": "our DFT code", "energy_above_hull_meV_per_atom": 0, "magnetic_order": "none"}, "run_times": {"this_property": ["Our DFT code, r²SCAN+rVV10 single point with density of states, 2 runs (18 atoms, 72 k-points, 560-point k-mesh for the density of states): 60 to 71 s each on 16 vCPUs (Intel Xeon).", "Of these, the runs added for the analysis of the shells (methods run: r²SCAN+rVV10) used 19 vCPU-minutes.", "Of these, the runs added for the analysis of the band edges (methods run: r²SCAN+rVV10) used 16 vCPU-minutes.", "A calculation may also rest on runs that weren't added for it."]}}